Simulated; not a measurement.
{"formula": "Ti3Fe2Pd", "space_group": "P4/mmm", "property": "magnetic ground state among collinear orders", "method": {"name": "r²SCAN", "program": "dft", "known_error": "On metals of V to Ni other than oxides and halides in our tests, it told rightly whether a magnet has a net moment or is an antiferromagnet in 82 of 96, made strong magnets' net moments 14% too large on average, and gave moments to 13 of 22 that have no magnetic order. Its competing phases and elements may have used any of our builds. Put on one zero, their energies agreed within 0.13 meV per atom in nine of ten, but about one magnetic run in fifty ended in another state."}, "notes": ["The moments are spins alone, and a site's is that within a sphere whose radius is about 0.4 of its atom's shortest bond.", "A label such as Ti1 counts that element's sites, in the structure's order.", "Plain r²SCAN's moments in the antiferromagnetic metals that we tested were about right where the measured ones are large, but 1 to 2 μB too high where those are about 2 μB or less. Plain r²SCAN also gives moments, small or large, to many metals that have no magnetic order."], "caution": "Some of these results are doubtful; see the notes after them.", "values": {"magnetic_order": "antiferromagnetic", "kind_of_order_is_decided_in_this_method": true, "net_moment_μB_per_formula_unit": 0.0, "site_moments_μB": {"Ti1": [0.78, -0.78], "Ti2": [0.57, -0.57], "Fe": [1.81, -1.81]}, "list_of_orders": [{"order": "the ground state's order (spins opposed in all of the Fe–Ti1 pairs at 2.63 Å, none of the Fe–Fe pairs at 3.03 Å, none at 3.06 Å and all at 6.19 Å)", "energy_meV_per_magnetic_atom": -6.7}, {"order": "spins opposed in all of the Fe–Ti1 pairs at 2.63 Å, none of the Fe–Fe pairs at 3.03 Å, none at 3.06 Å and none at 6.19 Å", "energy_meV_per_magnetic_atom": 0}, {"order": "spins opposed in none of the Fe–Fe pairs at 3.03 Å, all at 3.06 Å and all at 6.19 Å (no moment on Ti)", "energy_meV_per_magnetic_atom": 78}]}, "structure": {"cell": {"a": 3.014, "c": 9.361}, "sites": [["Ti", "1a", 0, 0, 0], ["Ti", "2g", 0, 0, 0.3137], ["Fe", "2h", 0.5, 0.5, 0.1643], ["Pd", "1d", 0.5, 0.5, 0.5]], "relaxed_in": "r²SCAN", "starting_structure": "a calculated one from the Alexandria database"}, "ground_state": {"method": "r²SCAN", "program": "dft", "energy_above_hull_meV_per_atom": 0}, "notes_on_the_results": {"notes": ["By their coarse meshes of k-points, the list's energies can be several meV off.", "Spins are parallel out to 6.03 Å, and opposed in all of the Fe–Fe pairs at 6.28 Å and in none at 6.74 Å. The spins form (001) layers 3.1 to 6.3 Å apart, two up and two down.", "This is the lowest state found from 19 collinear starts. The list's distances and energies, per Fe, are from rougher runs with fewer k-points, on the structure relaxed from parallel spins. With the two compared states relaxed and with the full k-points, this state lies 10.2 meV per Fe below the state that parallel spins led to. Some spins of a parallel start turned over by themselves, so there is no relaxed parallel state to compare with. The list leaves out further states, from +105 up."]}}